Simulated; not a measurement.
{"formula": "Na5Sm4Si4O16F", "space_group": "I-4", "property": "relaxed structure and formation energy", "method": {"name": "r²SCAN", "program": "our DFT code", "known_error": "On compounds of trivalent lanthanides with 4f in the core in our tests, it missed measured volumes by 1.5% and five formation enthalpies by 0.1 eV per atom on average. Its competing phases and elements may have used any of our builds. Put on one zero, their energies agreed within 0.13 meV per atom in nine of ten, but about one magnetic run in fifty ended in another state."}, "notes": ["A learned potential took the relaxation's first steps, and DFT finished it. No distortion of lower symmetry was looked for, except any that an order of spins or orbitals brings, so the crystal may be unstable against one.", "The hull is built from a list of measured and predicted phases of these elements, in the same method. Most of those were relaxed by a learned potential and then loosely by DFT, which in a few left the potential's cell as it was.", "A label such as Na1 counts that element's sites, in the structure's order.", "Our list of phases has no other structure of this formula, so none was compared.", "Sm is calculated as trivalent, with its 4f electrons held in the core, so their moment and levels are left out. Its PAW file is pslibrary's, regenerated with an added f projector that was set by agreement with VASP.", "Holding 4f in the core leaves false steps in formation energy from one lanthanide to the next. In our tests against measurement, and relative to La₂O₃, the sesquioxides in plain r²SCAN are bound too weakly by 0.4 eV for each Pr, 0.25 for Nd and 0.1 for Sm, and too strongly by up to 0.1 for Tb to Er and 0.2 for Tm. Gd's and Lu's, with 4f in the valence, are 0.15 and 0.2 too weak on that scale. The steps are smaller in alloys. The energy above the hull mostly cancels these steps. A frozen 4f shell overstates the lanthanides' contraction. In our r²SCAN tests against measured cells, insulators' volumes were typically 2% too large with Pr or Nd and 1 to 2% too small with Dy to Tm, against 0.5% too large with Y, La or Lu. Sm's empty 4f level may really lie below the conduction band, and narrow the gap.", "The gap in r²SCAN is usually too narrow, unless a real 4f level lies inside it."], "structure": {"cell": {"a": 11.768, "c": 5.455}, "sites": [["Na", "2a", 0, 0, 0], ["Na", "8g", 0.0889, 0.3944, 0.4866], ["Sm", "8g", 0.1164, 0.8167, 0.4773], ["Si", "8g", 0.1026, 0.2474, 0.9898], ["O", "8g", 0.035, 0.2116, 0.7413], ["O", "8g", 0.0477, 0.1849, 0.2273], ["O", "8g", 0.1075, 0.3851, 0.0239], ["O", "8g", 0.2026, 0.7671, 0.0591], ["F", "2b", 0, 0, 0.5]], "relaxed_in": "r²SCAN", "before_relaxation": {"source": "a calculated one from the Materials Project", "space_group": "I-4", "cell": {"a": 11.906, "c": 5.49}, "sites": [["Na", "2a", 0, 0, 0], ["Na", "8g", 0.0894, 0.3951, 0.4919], ["Sm", "8g", 0.1166, 0.8162, 0.48], ["Si", "8g", 0.1025, 0.2472, 0.9906], ["O", "8g", 0.0352, 0.2078, 0.7441], ["O", "8g", 0.0475, 0.1891, 0.2332], ["O", "8g", 0.1073, 0.3854, 0.015], ["O", "8g", 0.2022, 0.7673, 0.0542], ["F", "2b", 0, 0, 0.5]]}}, "values": {"formation_energy_eV_per_atom": -3.172, "energy_above_hull_meV_per_atom": 0, "band_gap_eV": 5.48, "gap_is_direct": false, "least_direct_gap_eV": 5.52, "density_g_per_cm3": 4.85, "volume_Å3_per_atom": 12.59, "magnetic_order_without_4f_moments": "none", "dimensions_of_bonding": 3, "is_polar": false, "nearest_neighbours_Å": {"Si–O": 1.62, "Sm–O": 2.32, "Na–O": 2.4, "Sm–F": 2.56}, "neighbours": {"Na1": "8 O (4 at 2.57 and 4 at 2.89 Å) and 2 F at 2.73 Å", "Na2": "7 O at 2.40 to 2.94 Å [1 more O at 3.23 Å]", "Sm": "7 O at 2.32 to 2.56 Å and 1 F at 2.56 Å [1 more O at 3.38 Å]", "Si": "4 O (1 at 1.62, 2 at 1.63 and 1 at 1.64 Å) [SiO₄ tetrahedron, angles 104 to 112°]", "O1": "1 Si at 1.63 Å, 2 Sm at 2.32 and 2.39 Å and 2 Na at 2.64 and 2.89 Å", "O2": "1 Si at 1.62 Å, 2 Sm at 2.36 and 2.41 Å and 2 Na at 2.57 and 2.88 Å", "O3": "1 Si at 1.63 Å, 4 Na (3 at 2.40 to 2.54 and 1 at 2.94 Å) and 1 Sm at 2.46 Å", "O4": "1 Si at 1.64 Å, 2 Sm at 2.39 and 2.56 Å and 1 Na at 2.40 Å", "F": "4 Sm at 2.56 Å and 2 Na at 2.73 Å"}, "shortest_distances_of_other_pairs_Å": {"Sm–Si": 2.99, "Na–Si": 3.12, "Na–Na": 3.25, "Na–Sm": 3.46, "Sm–Sm": 3.62}, "lowest_mixture_of_other_formulas": [{"formula": "NaSmSiO4", "space_group": "Pnma", "share_of_atoms": 0.933, "formation_energy_eV_per_atom": -3.171, "structure_is_by_analogy": true}, {"formula": "NaF", "space_group": "Fm-3m", "share_of_atoms": 0.067, "formation_energy_eV_per_atom": -2.951, "structure_is_from": "the Materials Project"}], "energy_above_that_mixture_meV_per_atom": -16}, "notes_on_the_results": {"notes": ["Through its 8 O and 2 F, Na1 shares faces with 8 Sm, edges with 4 Si, and corners with 10 Na. Through its 7 O, Na2 shares faces with 2 Sm, edges with 5 Na, 1 Sm and 2 Si, and corners with 4 Na, 2 Sm and 3 Si. Through its 7 O and 1 F, Sm shares faces with 4 Na and 2 Sm, edges with 1 Na and 2 Si, and corners with 2 Na, 3 Sm and 3 Si. Through its 4 O, Si shares edges with 3 Na and 2 Sm, and corners with 3 Na and 3 Sm.", "The formation energy is relative to bcc Na, rhombohedral Sm, diamond Si, O₂ molecules and F₂ molecules.", "The relaxed crystal is itself among the listed phases, one from the Materials Project, and the Materials Project or the COD lists a sample in its space group.", "No moments survive from a start with parallel spins.", "The band gap is indirect, from a point near k = (0, 0, 0.18) to Γ. At their nearest, the two edges' k-points lie 0.20 Å⁻¹ apart. The least direct gap lies at Γ. Here k is in the reciprocal axes of the conventional cell."]}, "run_times": {"relaxation_and_ground_state": ["The learned potential PET-OMat, first guess at the structure, which DFT may not use (30 atoms): 10 s on 4 vCPUs (AMD EPYC).", "Our DFT code, r²SCAN single point (30 atoms, 24 k-points, spin-polarised): 35 s on 4 vCPUs (AMD EPYC).", "Our DFT code, r²SCAN single point (30 atoms, 160 k-points): 20 s on 16 vCPUs (AMD EPYC).", "Our DFT code, r²SCAN relaxation (30 atoms, 24 k-points, 5 steps): 12 s on 16 vCPUs (AMD EPYC).", "Our DFT code, r²SCAN single point with band energies (30 atoms, 24 k-points, bands at 37 k-points): 16 s on 16 vCPUs (AMD EPYC).", "Our DFT code, r²SCAN single point with band energies (30 atoms, 24 k-points, bands at 9 k-points): 26 s on 4 vCPUs (AMD EPYC).", "Together these used 18 vCPU-minutes."]}}